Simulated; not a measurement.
{"formula": "Zn2PaBr8", "space_group": "C2/m", "property": "magnetic ground state among collinear orders", "method": {"name": "r²SCAN+rVV10", "program": "dft", "known_error": "On compounds of Ce, Yb and the actinides in our tests, it told rightly whether a magnet has a net moment or is an antiferromagnet in 29 of 41, and gave moments to 30 of 43 that have no magnetic order. Its competing phases and elements may have used any of our builds. Put on one zero, their energies agreed within 0.13 meV per atom in nine of ten, but about one magnetic run in fifty ended in another state."}, "notes": ["The moments are spins alone, and a site's is that within a sphere whose radius is about 0.4 of its atom's shortest bond.", "The values with spin–orbit coupling rest on a further run, with no atom moved and the spins started along c. All the others leave it out.", "Few compounds of Pa have been made, so a missing competing phase is likelier than usual.", "A partly filled 5f shell has several states in r²SCAN, and a calculation can end in one that is up to 0.1 eV per atom above the lowest, with another gap and another ranking of the magnetic orders.", "The moments on protactinium are the spins alone, without the orbital moment, which opposes the spin and is usually as large or larger. The real moments on protactinium, and their order, may be quite different, or they may vanish.", "r²SCAN puts the filled 5f levels of protactinium too high and the empty ones too low, so the real gap may be much wider than r²SCAN's, as it was by 1.5 to 2 eV in our tests of three dioxides.", "With spin–orbit coupling a gap in r²SCAN+rVV10 is usually too narrow, so it needn't be nearer the real one than the gap without."], "caution": "Some of these results are doubtful; see the notes after them.", "values": {"magnetic_order": "ferromagnetic", "kind_of_order_is_decided_in_this_method": false, "net_moment_μB_per_formula_unit": 1.0, "magnetisation_T": 0.029, "site_moments_μB": {"Pa": 0.95}, "with_spin_orbit": {"sizes_of_spin_moments_μB": {"Pa": 0.88}, "net_spin_moment_μB_per_formula_unit": 0.94}, "without_it_on_the_same_k_points": {"sizes_of_spin_moments_μB": {"Pa": 0.95}, "net_spin_moment_μB_per_formula_unit": 1.0}}, "structure": {"cell": {"a": 7.239, "b": 11.282, "c": 10.118, "beta": 105.61}, "sites": [["Zn", "4i", 0.0471, 0, 0.6611], ["Pa", "2a", 0, 0, 0], ["Br", "4i", 0.2576, 0, 0.514], ["Br", "4i", 0.3729, 0, 0.1476], ["Br", "8j", 0.0819, 0.1706, 0.8121]], "relaxed_in": "r²SCAN+rVV10", "starting_structure": "a calculated one from the Alexandria database"}, "ground_state": {"method": "r²SCAN+rVV10", "program": "dft", "energy_above_hull_meV_per_atom": 62}, "notes_on_the_results": {"notes": ["The lowest orders that were compared lie within 1 meV per magnetic atom of each other, so in this method the crystal would order only below about 10 K, if at all, unless other pairs of spins couple more strongly.", "The magnetic order is undecided, since the lowest states are too close to rank with confidence. One of them has opposed spins and no net moment, and the values are for another.", "This is the lowest state found from 11 collinear starts. With the full k-points, and relaxed only where that promised a gain, the best other state, in which the share of Pa–Pa pairs that are opposed is all at 6.70 Å and none at 10.12 Å, lies within 0.1 meV per Pa of it."]}}